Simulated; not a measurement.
{"step": "CH2CHCO* → CHCHCO* + H*", "face": "Co(0001)", "about": "Part of a network of reactions for the thermal atomic layer deposition of Co on itself. The slab was cut from the crystal at rev-vdW-DF2's lattice (a = 2.478, c = 4.003 Å), and is 6.0 Å thick, with its lowest 50% of atoms held. It's a magnet in rev-vdW-DF2, with up to 1.7 μB on an atom, and the learned potentials that proposed its structures take no spin. In rev-vdW-DF2's tests of this slab with Cl, CO and an adatom, a finer k-mesh than the energies' moved an energy of adsorption by up to 0.02 eV (1.2%), a wider cell (where the site was the same) by 0.01 eV (0.7%), and more held layers by 0.02 eV (0.9%), where the percentages are of those energies' mean size. r²SCAN+rVV10 makes the clean slab a stronger magnet than rev-vdW-DF2 does (1.80 μB an atom against 1.67), and can stand apart on it: counted from CH₄ and H₂, it puts a C atom 0.67 eV higher, against at most 0.13 on the pure metals without spin.", "method": "Plane-wave PAW DFT in our DFT code. rev-vdW-DF2 made the structures and vibrations, from starts that learned potentials proposed, and r²SCAN+rVV10, optB88-vdW and RPBE are single points on those structures. optB88-vdW is close kin to rev-vdW-DF2, so their agreement shows little, and RPBE has no dispersion, so it binds large fragments too weakly. A star marks what is adsorbed. Each fragment is alone in its cell on a clean face, where a film that grows is crowded and rough. Energies are electronic, with no zero-point energy unless they say so. The slab is Co64, with its lowest 32 atoms held, in a cell of 0.85 nm² by 22.5 Å, with a dipole correction. Its k-mesh is 2×2 shifted for structures and 3×3 shifted for energies, which are extrapolated from a Gaussian smearing of 0.2 eV. Each energy had a search for lower electronic states. rev-vdW-DF2's also tested for a magnet, and the other methods have spin only where it found one. Wavenumbers are with the slab held still, so by the reduced mass the stretch of a bond to one of its atoms is too low, by up to about half where that atom is much the lighter. Reactants and products are each at their lowest found, and apart, from runs that aren't among those timed here. Atoms count as bonded within 1.22 times the sum of their covalent radii plus 0.1 Å, and hollows of different stacking aren't told apart.", "search": "The learned potential PET-MAD began 18 scans and 40 guesses with the bonds half made, and refined the lowest, which it also tried at 24 other places. Another learned potential climbed from 32 copies of the lowest tops. DFT tried 4 of the lowest paths, and a lower one may exist. Moves between sites and conformers are taken to be faster than the step. One calculator jumped between all these structures, which is the likely cause of any warning on its trajectory's energy.", "known_errors": ["Against 15 barriers of small molecules on Ru, Rh, Ir and NiAl, derived from measurements (three are those of functionals that match molecular beams, one of them RPBE), the mean absolute error was 0.41 eV (46% of the mean size) in rev-vdW-DF2, 0.50 (55%) in r²SCAN+rVV10, 0.35 (39%) in optB88-vdW and 0.16 (18%) in RPBE. On average rev-vdW-DF2 put the 7 from the gas 0.56 eV (77%) too low, the 5 splittings on the surface 0.29 eV (31%) too low and the 3 recombinations 0.28 eV (22%) too high. In rev-vdW-DF2, 29 differences between them of over 0.2 eV (0.87 on average) were 58% off, and 86% had the right sign. So rev-vdW-DF2 missed our pass mark (0.2 eV and 25%, with differences under 50% off and 85% right in sign). RPBE met it. Trends between faces are barely tested. No measured case had a halogen, a precursor or a large ligand, or was on Mo or a silicide.", "A random 162 steps were searched again on PET-MAD alone, about three times as hard and from another seed. In rev-vdW-DF2 its top was over 0.1 eV lower (about 14% of a typical barrier) in 24, and that much higher in 11. Only 10 of the lower ones were converged saddles that lead to the products, and those were at most 0.5 eV lower.", "As a test of the program alone, VASP made r²SCAN+rVV10 single points on the same structures for 1099 steps of smaller fragments without spin. Its barriers differed from our DFT code's by a mean 0.004 eV (0.6% of their mean size), and by at most 0.03."], "outcome": "The top is a saddle that was converged on DFT's forces, with a negative curvature along its mode. DFT relaxations from its two sides gave the structures before and after it. Those could stop at 0.05 eV/Å, so either may be a shelf and no true minimum.", "top_above_the_reactants_eV": {"rev-vdW-DF2": 0.41, "r²SCAN+rVV10": 0.55, "optB88-vdW": 0.45, "RPBE": 0.49, "range": "0.14 eV, 29% of their mean size (0.14 eV without RPBE)"}, "reaction_energy_eV": {"rev-vdW-DF2": -0.12, "r²SCAN+rVV10": -0.03, "optB88-vdW": -0.08, "RPBE": -0.06, "range": "0.09 eV, of values near zero (0.09 eV without RPBE)", "signs": "too near zero to tell"}, "rates": {"about": "By transition-state theory, at kT/h over the highest in free energy of the top and the two sides, with no tunnelling, diffusion or count of equivalent paths. Where two fragments meet, a constant is per site, and is to be multiplied by both coverages. The adsorbate's atoms vibrate harmonically on a rigid slab, with imaginary modes and those under 50 cm⁻¹ raised to that, which understates the entropy of what is loosely bound.", "°C": [200, 300, 400], "forward": {"rev-vdW-DF2_zero_point_change_to_the_top_eV": -0.14, "rev-vdW-DF2_prefactor_over_the_top_at_300_°C_per_s": "1.1e+13", "log10_rate_constant_per_s": {"rev-vdW-DF2": [10.0, 10.6, 11.0], "r²SCAN+rVV10": [8.5, 9.4, 10.0], "optB88-vdW": [9.6, 10.3, 10.7], "RPBE": [9.2, 9.9, 10.5], "range": [1.5, 1.2, 1.0], "range_without_RPBE": [1.5, 1.2, 1.0]}}, "backward": {"rev-vdW-DF2_zero_point_change_to_the_top_eV": -0.01, "rev-vdW-DF2_prefactor_over_the_top_at_300_°C_per_s": "1.2e+13", "log10_rate_constant_per_s": {"rev-vdW-DF2": [7.4, 8.5, 9.2], "r²SCAN+rVV10": [7.0, 8.1, 8.9], "optB88-vdW": [7.4, 8.5, 9.2], "RPBE": [7.3, 8.3, 9.1], "range": [0.4, 0.4, 0.3], "range_without_RPBE": [0.4, 0.4, 0.3]}}}, "in_rev-vdW-DF2": {"apart": {"CH2CHCO*": "C to 2 Co; C to 1 Co; C to 3 Co; O to 2 Co", "CHCHCO*": "C to 3 Co (×2); C to 1 Co; O to 1 Co", "H*": "H to 3 Co"}, "along_the_path": {"before": {"eV_against_the_top_on_the_structures_mesh": -0.4, "parting_C1–H2_Å": 1.14, "bonded": "C to 2 Co; H to 1 Co; C to 1 Co; C to 3 Co; O to 2 Co"}, "top": {"eV_against_the_top_on_the_structures_mesh": 0.0, "parting_C1–H2_Å": 1.64, "bonded": "C to 3 Co (×2); H to 1 Co; C to 1 Co; O to 1 Co"}, "after": {"eV_against_the_top_on_the_structures_mesh": -0.47, "parting_C1–H2_Å": 2.75, "bonded": "C to 3 Co (×2); H to 3 Co; C to 1 Co; O to 1 Co"}}, "at_the_top": {"bonds_to_the_slab_Å": {"C1–Co(s)": [1.92, 2.09, 2.35], "H2–Co(s)": [1.52], "C4–Co(s)": [2.12], "C6–Co(s)": [1.85, 2.21, 2.28], "O7–Co(s)": [2.04]}, "own_bonds_Å": {"C1–H3": 1.1, "C1–C4": 1.43, "C4–H5": 1.1, "C4–C6": 1.44, "C6–O7": 1.32}, "bader_charge_e": -1.02, "bader_charges_e": {"C1": -0.32, "H2": -0.06, "H3": 0.05, "C4": -0.09, "H5": 0.06, "C6": 0.39, "O7": -1.05}, "work_function_eV": {"clean": 5.21, "with_it": 4.79}, "d_band_centre_of_the_bonded_atoms_when_clean_eV": -1.39, "moment_of_the_cell_μB": {"clean": 106.89, "with_it": 104.37}, "largest_move_of_a_slab_atom_Å": 0.12, "wavenumbers_cm-1": "815i 116 195 222 287 312 406 414 484 554 599 780 888 1001 1099 1194 1237 1333 1824 2926 3026", "structure_Å": "C1 0.00 0.00 1.60; H2 0.18 -1.63 1.52; H3 0.84 0.34 2.23; C4 -1.29 0.35 2.11; H5 -1.41 1.00 2.98; C6 -2.44 -0.19 1.45; O7 -3.70 0.03 1.78; Co(s) 0.23 -1.15 0.08; Co(s) -1.05 1.03 0.12; Co(s) 1.42 1.01 0.02; Co(s) -2.26 -1.21 -0.08; Co(s) -3.58 1.06 0.02"}}, "run_times": ["a search for a fragment's poses with the learned potential PET-MAD (71 atoms): 949 s on 16 vCPUs (Intel Xeon).", "a search for a step's saddles with the learned potential PET-MAD (71 atoms): 576 s on 16 vCPUs (Intel Xeon).", "rev-vdW-DF2 search for a saddle and its ends in our DFT code, with the learned potential PET-MAD choosing the steps, 2 runs (71 atoms): 631 to 1,256 s each on 16 vCPUs (AMD EPYC, Intel Xeon).", "rev-vdW-DF2 relaxation of a slab in our DFT code (64 atoms): 82 s on 16 vCPUs (Intel Xeon).", "rev-vdW-DF2 single point on a slab in our DFT code, with a search for lower electronic states, 3 runs (64 to 71 atoms): 138 to 294 s each on 16 vCPUs (Intel Xeon).", "r²SCAN+rVV10 single point on a slab in our DFT code, with a search for lower electronic states, 2 runs (64 to 71 atoms): 241 to 380 s each on 16 vCPUs (AMD EPYC).", "optB88-vdW single point on a slab in our DFT code, with a search for lower electronic states, 2 runs (64 to 71 atoms): 277 to 294 s each on 16 vCPUs (Intel Xeon).", "RPBE single point on a slab in our DFT code, with a search for lower electronic states, 2 runs (64 to 71 atoms): 124 to 222 s each on 16 vCPUs (AMD EPYC, Intel Xeon).", "searches for saddles and their ends with a learned potential, and not DFT (71 atoms): 21 s on one shared H100.", "rev-vdW-DF2 force constants of an adsorbate by finite differences in our DFT code, 2 runs (71 atoms): 993 to 1,431 s each on 16 vCPUs (Intel Xeon)."]}